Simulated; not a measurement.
{"formula": "Ca3Ni2Si4O14", "space_group": "C2/c", "property": "band gap", "method": {"name": "HSE06, without phonons or spin–orbit coupling", "program": "dft", "known_error": "In our tests on 44 magnetic insulators of 3d metals, HSE06 missed the measured gap, mostly an edge of absorption, by 0.7 eV on average, and was usually too wide."}, "notes": ["The least direct gap is taken within one spin.", "HSE06's band edges were sought on its k-mesh, at points where the ground state's bands lie at or near their edges, and where its own levels pointed to a narrower gap. So a place that symmetry doesn't fix is usually taken from those bands, and is only rough.", "Excitations within a partly filled d shell can absorb light far below this gap.", "Coordinates of k are in the reciprocal axes of the conventional cell.", "The remaining notes are on the crystal's structure and ground state.", "r²SCAN+U can choose the wrong magnetic order, or give one to a crystal that really has none."], "caution": "The crystal's structure or ground state is in some doubt; see the notes after the results.", "structure": {"cell": {"a": 16.836, "b": 7.502, "c": 9.923, "beta": 123.09}, "sites": [["Ca", "4e", 0, 0.3373, 0.25], ["Ca", "8f", 0.1982, 0.027, 0.4589], ["Ni", "4a", 0, 0, 0], ["Ni", "4e", 0, 0.7907, 0.25], ["Si", "8f", 0.1259, 0.3263, 0.6513], ["Si", "8f", 0.1735, 0.2966, 0.1527], ["O", "8f", 0.0546, 0.3992, 0.6977], ["O", "8f", 0.0644, 0.0339, 0.7173], ["O", "8f", 0.0833, 0.1924, 0.4993], ["O", "8f", 0.0992, 0.1682, 0.0094], ["O", "8f", 0.1634, 0.5045, 0.0911], ["O", "8f", 0.1803, 0.2907, 0.3196], ["O", "8f", 0.2231, 0.2598, 0.8214]], "relaxed_in": "r²SCAN+U (U = 2.4 eV on Ni)", "starting_structure": "a calculated one from the Materials Project"}, "values": {"band_gap_eV": 2.67, "gap_type": "between opposite spins", "valence_top_at": "near k = (0, 0.5, 0)", "conduction_bottom_at": "zone-boundary point k = (1, 0, 0)", "least_direct_gap_eV": 2.75, "least_direct_gap_at": "zone-boundary point k = (0.5, 0.5, 0)", "sizes_of_the_largest_moments_within_atomic_spheres_μB": {"Ni": 0.94}}, "ground_state": {"method": "r²SCAN+U", "program": "dft", "energy_above_hull_meV_per_atom": 34, "band_gap_eV": 1.2, "magnetic_order": "ferromagnetic", "kind_of_order_is_decided_in_this_method": false}, "notes_on_the_results": {"notes": ["The valence top is in the minority spin, and the conduction bottom in the other.", "The remaining notes are on the crystal's structure and ground state.", "The magnetic order is undecided, since the lowest states are too close to rank with confidence."]}, "run_times": {"this_property": ["HSE06 single point with band energies (46 atoms, 16 k-points, bands at 3 k-points, spin-polarised): 65 s on 32 vCPUs (AMD EPYC)."]}}